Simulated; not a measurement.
{"formula": "IrPS", "space_group": "P2_13", "property": "point defect", "of": {"defect": "F on S's site"}, "method": {"name": "HSE06 supercell at one k-point, with the atoms held where r²SCAN left them after a search in PBEsol, and corrected for its size", "program": "VASP 6.6.1, with our DFT code for the band gap and the permittivities, and pydefect 0.10.1 for the correction"}, "notes": ["Only the nearest neighbours are listed, so longer bonds may be left out.", "In such a compound of Ir, HSE06's gap may be too wide as well as too narrow, and the levels' depths err with it.", "The remaining notes are on the crystal's structure and ground state.", "The gap in r²SCAN is typically 20 to 30% too narrow, by our tests."], "caution": "Some of these results are doubtful; see the notes after them.", "values": {"host_band_gap_eV": 2.71, "stable_charges": [1, 0, -1], "transition_levels": [{"charges": "+1/0", "above_valence_band_eV": 1.92, "below_conduction_band_eV": 0.79}, {"charges": "0/-1", "above_valence_band_eV": 2.32, "below_conduction_band_eV": 0.39}]}, "structure": {"cell": {"a": 5.667}, "sites": [["Ir", "4a", 0.2562, 0.2562, 0.2562], ["P", "4a", 0.8616, 0.8616, 0.8616], ["S", "4a", 0.64, 0.64, 0.64]], "relaxed_in": "r²SCAN", "starting_structure": "a calculated one from the Materials Project"}, "ground_state": {"method": "r²SCAN", "program": "our DFT code", "energy_above_hull_meV_per_atom": 14, "magnetic_order": "none"}, "notes_on_the_results": {"notes": ["Charges from +1 to −3 were calculated, in a supercell of 48 atoms whose images lie 9.8 Å apart. There, at one mean-value k-point, away from Γ, VASP relaxed 20 defect structures with PBEsol, and then, with r²SCAN, the best at each charge that the defect held. A relaxation stops, often at its first step in the second functional, once it is predicted to gain under 4 meV more in the first or 8 meV in the second, and that gain is counted. One that runs out of steps may have up to 50 meV left. The size correction (after Kumagai and Oba) uses a static permittivity of 15.6.", "VASP then ran HSE06 on four of the defect's structures and on the perfect cell, with the atoms held. Those are the states that were stable in r²SCAN or might become so, and the hybrid hasn't tested any other charge. The valence-band top is the perfect cell's highest level, moved by r²SCAN's step from its k-point to the true top, and the gap of 2.7 eV is HSE06's by our DFT code. These values leave out spin–orbit coupling, which narrows the ground state's gap by 0.06 eV.", "As the Fermi level rises through the gap, the defect's charge goes from +1 to 0, then −1. (+1/0) lies 1.92 eV above the valence-band top and 0.79 eV below the conduction-band bottom. (0/−1) lies 2.32 eV above the valence-band top and 0.39 eV below the conduction-band bottom.", "Counting from the valence-band top, the study from r²SCAN's energies, in the same gap, has (+1/0) at 1.97 eV; (0/−1) at 2.28 eV.", "At a charge of +1, it has 1 P at 2.19 Å and 3 Ir at 2.45 to 2.49 Å, where S had 1 P at 2.18 Å and 3 Ir at 2.41 Å. At a charge of 0, with one unpaired electron and 46% of the atoms' spin on three Ir, it has 1 P at 1.82 Å and 2 Ir at 2.53 to 2.57 Å, where S had 1 P at 2.18 Å and 3 Ir at 2.41 Å (of which 1 Ir is now 2.66 Å away), and lies 0.4 Å off the site. At a charge of −1, it has 1 P at 1.75 Å and 1 Ir at 2.58 Å, where S had 1 P at 2.18 Å and 3 Ir at 2.41 Å (of which 2 Ir are now 2.64 Å away), and lies 0.4 Å off the site.", "At a charge of −2, HSE06 leaves a force of 0.7 eV/Å, net of any in the perfect cell, on an atom of a localised state that misses being stable by 0.00 eV, so that state might gain up to some tenths of an eV by relaxing.", "The remaining notes are on the crystal's structure and ground state.", "The crystal lies 14 meV per atom above another structure of this formula, one built by analogy with a form of IrSbS, in space group Pca2_1."], "on_the_method": {"known_error": "Twenty donors' levels were 0.13 eV from measured ones on average, but the eight deeper than 0.1 eV were 0.3 off and the worst 1.2."}}, "run_times": {"this_property": ["Our DFT code, r²SCAN single point (12 atoms, 54 k-points): 9 s on 4 vCPUs (Intel Xeon).", "Our DFT code, HSE06 single point with band energies (12 atoms, 54 k-points, bands at 5 k-points): 49 s on 16 vCPUs (AMD EPYC).", "Our DFT code, r²SCAN single point with band energies (12 atoms, 5×5×5 k-mesh, bands at 4 k-points): 8 s on 4 vCPUs (Intel Xeon).", "Our DFT code, r²SCAN DFPT Γ-point phonons, permittivity and Born charges with their ground state (12 atoms, 5×5×5 k-mesh, further k-points of its own for the field's response): 25 s on 16 vCPUs (AMD EPYC).", "pydefect, finite-size charge corrections, 25 runs: 2 to 3 s each on 4 vCPUs, summing to 53 s.", "Its runs, timed or not, include those on the perfect crystal, and the semilocal search for the defect's structures."]}}